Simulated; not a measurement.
{"material": "amorphous Si₆₄Zn₂₃Zr₁₃ oxide", "nominal_atomic_percent": {"O": 63.9, "Si": 23.1, "Zn": 8.3, "Zr": 4.69}, "how_its_cells_were_made": "The learned potential PET-MAD-S 1.6 cooled 6 melts of about 100 atoms (starting temperature 3900 to 4400 K) at 85 to 96 K/ps, with its pressure corrected to DFT's, to 45% of their starting temperature, and then to 300 K in a few ps. VASP, in r²SCAN+rVV10 without spin, then relaxed each glass's atoms and volume at 0 K. Springs kept the hot anions from pairing. So fast a quench leaves more disorder than a real glass has, and the composition may really crystallise or unmix.", "cell": "Number 6 of 6. One cell's values scatter about the glass's.", "atoms_in_the_cell": {"O": 63, "Si": 23, "Zn": 9, "Zr": 4}, "structure": {"method": "A learned potential's quench, last relaxed in r²SCAN+rVV10 by our DFT code.", "cubic_cell_side_angstrom": 11.223, "positions_angstrom": {"O": [[2.65, 10.08, 4.01], [4.66, 2.05, 9.83], [0.72, 0.4, 3.65], [1.83, 10.31, 1.5], [3.54, 11.04, 9.19], [6.16, 2.1, 7.28], [6.76, 5.08, 8.25], [10.4, 4.28, 4.02], [6.37, 7.34, 7.14], [10.99, 7.86, 1.29], [1.73, 10.33, 6.54], [5.27, 6.86, 9.61], [11.19, 6.37, 10.44], [6.52, 10.6, 7.82], [4.06, 4.6, 9.54], [6.31, 1.16, 2.78], [4.32, 9.5, 5.73], [5.84, 3.28, 4.25], [2.9, 1.83, 2.91], [9.43, 10.54, 4.88], [3.45, 0.82, 5.84], [11.18, 0.93, 7.11], [6.58, 0.29, 5.46], [7.67, 7.58, 9.23], [5.3, 5.76, 5.44], [0.16, 9.22, 3.41], [3.97, 7.78, 2.76], [9.51, 1.85, 0.38], [8.4, 11.15, 1.81], [1.04, 8.98, 10.58], [8.56, 0.89, 7.3], [6.6, 8.08, 4.86], [2.19, 2.31, 8.16], [1.27, 4.88, 2.32], [3.72, 0.79, 0.6], [5.74, 10.94, 10.79], [1.13, 2.66, 4.81], [4.24, 6.09, 0.72], [7.46, 3.75, 2.33], [4.97, 2.95, 1.66], [8.46, 2.01, 4.3], [6.4, 6.82, 2.19], [8.75, 6.33, 0.11], [0.37, 4.06, 11.11], [4.41, 5.16, 3.14], [9.19, 4.2, 10.46], [6.19, 4.67, 10.84], [7.87, 5.65, 5.37], [7.57, 2.36, 9.78], [9.74, 8.51, 10.3], [6.46, 9.54, 2.71], [9.6, 3.19, 6.64], [10.72, 10.71, 0.82], [10.89, 6.73, 3.58], [8.81, 8.18, 2.77], [0.56, 2.44, 2.09], [7.45, 8.54, 0.51], [8.74, 10.97, 10.34], [1.15, 0.32, 10.2], [10.11, 2.2, 9.03], [3.79, 3.66, 5.55], [2.61, 3.16, 0.61], [10.08, 5.11, 1.6]], "Si": [[3.6, 2.14, 1.49], [4.71, 6.5, 2.23], [9.32, 0.23, 0.51], [9.12, 2.6, 10.23], [0.93, 10.43, 0.13], [11.11, 7.91, 10.92], [4.41, 0.53, 10.35], [6.25, 2.77, 2.68], [1.32, 1.92, 3.44], [6.64, 6.65, 5.62], [7.0, 0.71, 6.99], [1.36, 10.24, 3.04], [3.05, 10.49, 5.56], [10.44, 8.05, 2.78], [4.86, 5.58, 10.55], [4.73, 4.53, 4.6], [7.29, 8.25, 2.14], [1.15, 3.67, 1.21], [11.0, 5.26, 2.92], [10.29, 5.19, 11.18], [8.38, 7.74, 10.66], [9.87, 1.84, 7.48], [6.51, 6.64, 8.59]], "Zn": [[2.29, 2.69, 6.24], [4.92, 8.83, 3.96], [11.09, 10.96, 5.58], [2.85, 3.17, 9.73], [6.06, 9.26, 6.5], [5.02, 1.87, 5.53], [6.39, 11.03, 1.37], [7.18, 10.58, 9.57], [7.59, 4.97, 0.93]], "Zr": [[1.79, 0.39, 8.31], [8.04, 0.16, 3.89], [6.06, 3.36, 9.07], [8.79, 3.83, 4.95]]}}, "density": {"method": "The volume that VASP's r²SCAN+rVV10 gave after the learned potential's quench.", "known_error": "It was 4% from the measured density (root mean square) in 45 oxide glasses and dense films.", "g_per_cm3": 3.06}, "thermal_conductivity": {"method": "Calculated by the harmonic theory of Allen and Feldman, in r²SCAN+rVV10 without spin, by our plane-wave PAW DFT code. That relaxed the cell's atoms again at its volume, to 0.003 eV/Å, and found its force constants by perturbation theory, at 500 eV and Γ. They were interpolated to 4×4×4 wavevectors, with the long-ranged forces of the Born charges. A mode's diffusivity sums its couplings to the others by the heat flux, and we gave that sum's delta function a Gaussian's standard deviation of 1.4 meV, which is four spacings of the lower half of the modes. The modes have Bose–Einstein statistics, and the structure is frozen at every temperature. Anharmonicity, the long free paths of sound waves, any electrons' heat and a film's interfaces are left out.", "known_error": "It usually reads low, and it failed its check on films. For about 55 bulk oxide glasses at room temperature, it gave a median 0.8 of the measured value, and 0.65 to 1.1 for eight in ten. About a quarter of those were measured as diffusivities, which we multiplied by our own heat capacities. For 19 oxide and nitride films the median was 0.8 too, but that range was 0.5 to 1.6, and it predicted the changes between one laboratory's films no better than assuming none. In–Zn and In–Ga–Zn oxides read 0.45 to 0.75, and no oxide of Hf or Zr could be checked. Other temperatures are nearly unchecked, and the cold values can be much lower still, as Si₃N₄'s was at 100 K.", "at_300_k_w_per_m_k": 0.632, "along_x_y_and_z_at_300_k_w_per_m_k": [0.545, 0.669, 0.681], "by_temperature_w_per_m_k": {"100 K": 0.344, "150 K": 0.456, "200 K": 0.533, "250 K": 0.589, "300 K": 0.632, "400 K": 0.693, "500 K": 0.733, "600 K": 0.759}}, "dielectric_response": {"method": "Perturbation theory in r²SCAN+rVV10 by our DFT code, on a shifted 2×2×2 mesh, with the ions' part from the harmonic modes at Γ. One soft mode can dominate that part in a cell.", "known_error": "These weren't themselves checked against measurements. In 356 oxide cells both constants were a median 2% above those of a method in VASP, whose static constant erred by about 25% against measured oxides. That one was 1.6 to 1.8 times too high for five of nine films with much La or Zr, and only 0.4 to 0.6 of the four highest measured constants, those of Nb₂O₅, SrTa₂O₆, LaLuO₃ and a bismuth borate.", "electronic_dielectric_constant": 2.58, "static_dielectric_constant": 7.29, "mean_born_charges_e": {"O": -1.74, "Si": 3.2, "Zn": 2.06, "Zr": 4.4}}, "run_times": ["r²SCAN+rVV10 relaxation, perturbation theory with a field and Allen–Feldman sums in our DFT code (99 atoms): 589 s on 16 vCPUs (AMD EPYC)."]}